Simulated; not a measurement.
{"formula": "CrSn2F11", "space_group": "Iba2", "property": "Mössbauer parameters", "of": {"nucleus": "119Sn"}, "method": {"name": "r²SCAN", "program": "dft", "known_error": "In our tests its isomer shifts missed 27 measured ones by 0.12 mm/s on average, and its splittings were typically a quarter off, and too large for tin(II)."}, "notes": ["The parameters are for atoms at rest. Velocities are for the γ ray of 23.87 keV. They are calculated without the U, on the structure and in the magnetic order that r²SCAN+U gave. The splitting has the sign of eQVzz, for the excited level's tabulated quadrupole moment Q of −132 mb (Stone, IAEA, INDC(NDS)-0833, 2021).", "The hyperfine field rests on the calculated magnetic order, leaves out its orbital and dipolar parts, and isn't given as a value. At Sb in Pd₂MnSb it was 15% too large (Phys. Rev. C 13, OSTI 7362589).", "The isomer shift is against CaSnO₃ or SnO₂, from the density at the nucleus by a straight line that is fitted to the measured shifts of 27 sites. How well it ranks similar crystals hasn't been tested.", "Spin–orbit coupling is left out, which can move the gradients at and beside Sn. In our tests it moved some heavy elements' by next to nothing, and Bi's in Bi₂Se₃ by over half.", "The gradients are those of the magnetic state, whose order, uneven filling of the orbitals or slight distortion can give a site a gradient or an asymmetry that the structure's symmetry forbids.", "The remaining notes are on the crystal's structure and ground state.", "In our tests on five chlorides and bromides, the gap in r²SCAN with a U was up to 1.5 eV too narrow. We have tested no fluoride, whose gap may be several eV too narrow.", "r²SCAN+U can choose the wrong magnetic order, or give one to a crystal that really has none."], "caution": "The crystal's structure or ground state is in some doubt; see the notes after the results.", "values": {"sites": {"Sn": {"isomer_shift_mm_per_s": -0.36, "quadrupole_splitting_mm_per_s": 1.23, "Vzz_1e21_V_per_m2": -14.5, "asymmetry": 0.36, "Vzz_axis": "towards a neighbouring F", "contact_hyperfine_field_T": null}}}, "structure": {"cell": {"a": 7.699, "b": 8.966, "c": 9.552}, "sites": [["Cr", "4a", 0, 0, 0], ["Sn", "8c", 0.1265, 0.3143, 0.2291], ["F", "4b", 0, 0.5, 0.1473], ["F", "8c", 0.0936, 0.1174, 0.3483], ["F", "8c", 0.0971, 0.2028, 0.052], ["F", "8c", 0.1361, 0.2883, 0.7578], ["F", "8c", 0.161, 0.4191, 0.3985], ["F", "8c", 0.1822, 0.0633, 0.6221]], "relaxed_in": "r²SCAN+U (U = 1 eV on Cr)", "starting_structure": "a calculated one from the Alexandria database"}, "ground_state": {"method": "r²SCAN+U", "program": "dft", "energy_above_hull_meV_per_atom": 89, "magnetic_order": "ferromagnetic", "kind_of_order_is_decided_in_this_method": false}, "notes_on_the_results": {"notes": ["At Sn the calculation gives a contact hyperfine field of +2.4 T, counted as positive along the crystal's net spin moment.", "By Löwdin's projections, Sn's valence shell holds 0.71 s and 1.21 p electrons, of which the p orbital along the axis of Vzz holds 0.40 electrons, and the two across it 0.41 each on average. These counts move charge from anions to cations, so they compare only between sites with like neighbours, and to about 0.03 electron. In our tests an imbalance of under 0.2 electron followed the gradient poorly. In a few test crystals an s electron was worth about +3.6 mm/s of shift, and a p electron −0.4.", "The remaining notes are on the crystal's structure and ground state.", "The crystal's relaxation moved far from the starting structure.", "The crystal's relaxation began in space group Ibam with 28 atoms in the primitive cell, and didn't keep that symmetry.", "The magnetic order is undecided, since the lowest states are too close to rank with confidence.", "The gap depends on the order: in r²SCAN+U and on the same k-points, another state, with opposed spins and no net moment, has a gap that is 0.13 eV wider."]}, "run_times": {"this_property": ["r²SCAN single point (28 atoms, 3×3×3 k-mesh, spin-polarised): 56 s on 4 vCPUs (AMD EPYC).", "r²SCAN single point, 2 runs (28 atoms, 5×5×5 k-mesh, spin-polarised): 44 to 53 s each on 16 vCPUs (AMD EPYC).", "r²SCAN single point with electric field gradients (28 atoms, 5×5×5 k-mesh, spin-polarised): 38 s on 16 vCPUs (AMD EPYC).", "Together these used 40 vCPU-minutes."]}}